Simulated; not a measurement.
{"formula": "La3PdZn", "space_group": "C2/m", "property": "electric field gradients and quadrupole couplings", "method": {"name": "r²SCAN", "program": "our DFT code", "known_error": "In our tests on 74 crystals, 83 quadrupole couplings of various elements lay typically 10% from the measured ones, and within 25% four times in five, though small ones can be far off."}, "notes": ["The gradients are for atoms at rest. Vzz is the tensor's principal value of largest size. A coupling is the size of eQVzz/h, for the isotope's tabulated quadrupole moment Q (Stone, IAEA, INDC(NDS)-0833, 2021). A site's number counts its element's sites in the structure's order.", "The gradient at Pd is what is left of large parts that cancel. In our repeats of gradients over 0.3 × 10²¹ V/m² that passed our other checks, our DFT code's and VASP's sizes differed by over a quarter at 3 of 36 sites of Pd and 12 of 55 of Pt."], "caution": "Some of these results are doubtful; see the notes after them.", "structure": {"cell": {"a": 9.283, "b": 6.878, "c": 9.674, "beta": 117.22}, "sites": [["La", "4i", 0.1064, 0, 0.3196], ["La", "4i", 0.28, 0, 0.6815], ["La", "4i", 0.3127, 0, 0.0946], ["Pd", "4g", 0, 0.2181, 0], ["Zn", "4h", 0, 0.3208, 0.5]], "relaxed_in": "r²SCAN", "starting_structure": "a calculated one from the Alexandria database"}, "values": {"sites": {"La1": {"Vzz_1e21_V_per_m2": -5.54, "asymmetry": 0.45, "Vzz_axis": "along b", "isotope": "139La", "quadrupole_coupling_size_MHz": 27.6, "highest_NQR_line_MHz": 5.79}, "La2": {"Vzz_1e21_V_per_m2": -7.2, "asymmetry": 0.37, "Vzz_axis": "along b", "isotope": "139La", "quadrupole_coupling_size_MHz": 35.9, "highest_NQR_line_MHz": 7.58}, "La3": {"Vzz_1e21_V_per_m2": 5.27, "asymmetry": 0.99, "isotope": "139La", "quadrupole_coupling_size_MHz": 26.2, "highest_NQR_line_MHz": 5.04}, "Pd": {"Vzz_1e21_V_per_m2": 10.1, "asymmetry": 0.36, "isotope": "105Pd", "quadrupole_coupling_size_MHz": 160, "highest_NQR_line_MHz": 47.0}, "Zn": {"Vzz_1e21_V_per_m2": 1.19, "asymmetry": 0.83, "isotope": "67Zn", "quadrupole_coupling_size_MHz": 3.5, "highest_NQR_line_MHz": 0.952}}}, "ground_state": {"method": "r²SCAN", "program": "our DFT code", "energy_above_hull_meV_per_atom": 38, "magnetic_order": "none"}, "notes_on_the_results": {"notes": ["At Pd and Zn, a coarser mesh of k-points may change the gradient by up to a quarter, or by 0.04 × 10²¹ V/m² where it is small.", "Where the asymmetry is near 1, Vzz's sign and axis say little."]}, "run_times": {"this_property": ["Our DFT code, r²SCAN single point with electric field gradients, 2 runs (10 atoms): 26 s (720 k-points) and 52 s (1,536 k-points) on 16 vCPUs (AMD EPYC)."]}}